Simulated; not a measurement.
{"formula": "AlSnSbO6", "space_group": "P-31c", "property": "point defect", "of": {"defect": "Nb on Sn's site"}, "method": {"name": "DD-RSH-CAM supercell at one k-point, with the atoms held where r²SCAN left them after a search in PBEsol, and corrected for its size", "program": "Our DFT code for the hybrid's energies, with VASP 6.6.1 for the search and the defect's orbitals, our DFT code for the band gap and the permittivities, and pydefect 0.10.1 for the correction", "known_error": "Seventeen donors' levels were 0.19 eV from measured ones on average, but the six deeper than 0.1 eV were 0.4 off and the worst 1.7. Those checks against measurement, and any on this hybrid's levels in the notes, took its energies from VASP, and weren't repeated with our DFT code's, which are used here."}, "notes": ["Charges from +1 to −1 were calculated, in a supercell of 72 atoms whose images lie 10.0 Å apart. There, at one mean-value k-point, away from Γ, VASP relaxed nine defect structures with PBEsol, and then, with r²SCAN, the best at each charge that the defect held. A relaxation stops, often at its first step in the second functional, once it is predicted to gain under 4 meV more in the first or 8 meV in the second, and that gain is counted. One that runs out of steps may have up to 50 meV left. The size correction (after Kumagai and Oba) uses a static permittivity of 10.7 to 12.3 by axis.", "Only the nearest neighbours are listed, so longer bonds may be left out.", "In our tests on nine oxides of Zn, Cd or main-group metals, DD-RSH-CAM's gap was always wider than the measured one, by 0.7 eV on average. So this gap may be too wide, and levels may lie nearer one edge or both than is given.", "The remaining notes are on the crystal's structure and ground state.", "The gap in r²SCAN is typically 20 to 30% too narrow, by our tests."], "caution": "Some of these results are doubtful; see the notes after them.", "values": {"host_band_gap_eV": 4.97, "stable_charges": [1, 0], "further_charges_may_be_stable": true, "transition_levels": [{"charges": "+1/0", "above_valence_band_eV": 4.22, "below_conduction_band_eV": 0.76}]}, "structure": {"cell": {"a": 4.997, "c": 8.867}, "sites": [["Al", "2c", "1/3", "2/3", 0.25], ["Sn", "2b", 0, 0, 0], ["Sb", "2d", "2/3", "1/3", 0.25], ["O", "12i", 0.0113, 0.3521, 0.1323]], "relaxed_in": "r²SCAN", "starting_structure": "a calculated one from the Alexandria database"}, "ground_state": {"method": "r²SCAN", "program": "our DFT code", "energy_above_hull_meV_per_atom": 42, "magnetic_order": "none"}, "notes_on_the_results": {"notes": ["VASP then ran DD-RSH-CAM on three of the defect's structures and on the perfect cell, with the atoms held. Those are the states that were stable in r²SCAN or might become so, with any other spin that lay lowest in PBEsol but that neither of the two could hold, and the hybrid hasn't tested any other charge. The valence-band top is the perfect cell's highest level, moved by r²SCAN's step from its k-point to the true top, and the gap of 5.0 eV is DD-RSH-CAM's by our DFT code. These values leave out spin–orbit coupling, which hardly changes the ground state's gap. DD-RSH-CAM's share of exact exchange falls from 100% at short range to 26% at long range, which is the inverse of the crystal's electronic permittivity, and is half way between at 0.3 Å. Our DFT code then ran each of VASP's DD-RSH-CAM supercells again, with its own PAW files, starting from VASP's spins, and sought no other spin. The hybrid's energies and forces, the potentials for its size corrections and the perfect cell's levels are all our DFT code's. VASP's runs give only the shapes and heights of the defect's orbitals, which decide whether a state counts, and the atoms' shares of the spin.", "As the Fermi level rises through the gap, the defect's charge goes from +1 to 0. (+1/0) lies 4.22 eV above the valence-band top and 0.76 eV below the conduction-band bottom. No negative state was found to be stable in the gap (but no starting structure put a second electron into the first one's distortion).", "Counting from the valence-band top, the study from r²SCAN's energies, in HSE06's gap of 3.6 eV, has (+1/0) at 3.06 eV. That puts (+1/0) 0.51 eV below HSE06's conduction-band bottom. That study's energy at a charge of 0 isn't plain r²SCAN's, whose self-interaction tends to spread a carrier. The trapped electron's energy is taken from its orbital, as calculated in the same structure without that carrier. That study's figures are by VASP.", "At a charge of +1, it has 6 O at 2.04 Å, where Sn had 6 O at 2.09 Å. At a charge of 0, with one unpaired electron and 92% of the atoms' spin on one Nb, it has 6 O at 2.07 to 2.10 Å, where Sn had 6 O at 2.09 Å.", "At a charge of +1, DD-RSH-CAM leaves a force of 0.8 eV/Å, net of any in the perfect cell, on an atom, so that state might gain up to some tenths of an eV by relaxing. With self-interaction taken out, the study in r²SCAN traps an electron 0.51 eV from the conduction-band bottom, at a charge of 0. Methods can differ by half an eV or more on such a carrier, even on one structure.", "Where Nb has a partly filled d or f shell, its levels are less sure, since its structures and spins come from semilocal functionals, and a hybrid too can misplace such a shell. At a charge of −1 the extra electrons spread widely from each of the search's usual starting structures that settled in PBEsol, whose conduction band lies too low. So three distorted starting structures were relaxed again at a k-point where that band lies 1.01 eV higher. None gave a settled structure with those electrons localised in the gap. A DX centre isn't ruled out."]}, "run_times": {"this_property": ["Our DFT code, r²SCAN DFPT permittivity and Born charges with their ground state (18 atoms, 75 k-points, further k-points of its own for the field's response): 17 s on 16 vCPUs (AMD EPYC).", "Our DFT code, RPA@r²SCAN dielectric matrix at one q-point with its ground state (18 atoms, 4 k-points, 800 empty bands, 150 eV screening cutoff): 14 s on 16 vCPUs (Intel Xeon).", "Our DFT code, DD-RSH-CAM single point (18 atoms, 75 k-points): 48 s on 16 vCPUs (Intel Xeon).", "Our DFT code, DD-RSH-CAM's screened stand-in single point with band energies (18 atoms, 75 k-points, bands at 1 k-point): 55 s on 16 vCPUs (Intel Xeon).", "Our DFT code, r²SCAN single point (18 atoms, 75 k-points): 11 s on 4 vCPUs (Intel Xeon).", "Our DFT code, HSE06 single point with band energies (18 atoms, 75 k-points, bands at 1 k-point): 76 s on 16 vCPUs (Intel Xeon).", "Our DFT code, r²SCAN single point with band energies (18 atoms, 144 k-points, bands at 4 k-points): 13 s on 4 vCPUs (Intel Xeon).", "Our DFT code, r²SCAN DFPT Γ-point phonons, permittivity and Born charges with their ground state (18 atoms, 75 k-points, further k-points of its own for the field's response): 55 s on 16 vCPUs (Intel Xeon).", "pydefect, finite-size charge corrections, 15 runs: 1 to 3 s each on 4 vCPUs, summing to 30 s.", "Our DFT code, DD-RSH-CAM single point of a supercell, 4 runs (72 atoms, 1 k-point): from 1.8 min to 32 min (spin-polarised) on 4 vCPUs (Intel Xeon), summing to 62 min.", "Its runs, timed or not, include those on the perfect crystal, and the semilocal search for the defect's structures."]}}